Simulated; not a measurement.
{"formula": "Lu6Ge4O17", "space_group": "P2/c", "property": "point defect", "of": {"defect": "Lu on Ge's site", "site": ["Ge", "4g", 0.117, 0.3613, 0.8967]}, "method": {"name": "r²SCAN supercell at one k-point, searched from several starting structures in PBEsol, corrected for its size, and set against HSE06's band edges", "program": "VASP 6.6.1, with our DFT code for the band edges and the permittivity, and pydefect 0.10.1 for the correction", "known_error": "This sort of defect wasn't checked systematically, but donors' levels deeper than 0.1 eV were 0.4 eV from measured ones on average, and anion vacancies' 0.6 eV; formation energies were 0.5 eV off for Schottky and Frenkel pairs, nearly all in halides, and a like calculation of neutral oxygen vacancies was 0.8 eV off."}, "notes": ["This Lu has no valence electron left to give once the defect's charge is −1, so at +1 the further holes are on the host's atoms. Only the nearest neighbours are listed, so longer bonds may be left out.", "The remaining notes are on the crystal's structure and ground state.", "The gap in r²SCAN is typically 20 to 30% too narrow, by our tests."], "caution": "Some of these results are doubtful; see the notes after them.", "values": {"stable_charges": null, "transition_levels": null, "formation_energy_with_fermi_level_at_valence_band_top_eV": null, "formation_energy_with_fermi_level_in_mid_gap_eV": null}, "structure": {"cell": {"a": 10.89, "b": 6.868, "c": 10.528, "beta": 111.58}, "sites": [["Lu", "4g", 0.073, 0.1617, 0.4266], ["Lu", "4g", 0.3304, 0.4053, 0.6946], ["Lu", "4g", 0.4515, 0.2533, 0.0256], ["Ge", "4g", 0.117, 0.3613, 0.8967], ["Ge", "4g", 0.2764, 0.0761, 0.229], ["O", "2e", 0, 0.5296, 0.25], ["O", "4g", 0.0549, 0.1558, 0.9488], ["O", "4g", 0.1286, 0.1426, 0.2482], ["O", "4g", 0.1461, 0.4477, 0.5128], ["O", "4g", 0.2573, 0.1122, 0.6119], ["O", "4g", 0.2597, 0.3239, 0.8623], ["O", "4g", 0.344, 0.2764, 0.1722], ["O", "4g", 0.4005, 0.0222, 0.3872], ["O", "4g", 0.4855, 0.4229, 0.6126]], "relaxed_in": "r²SCAN", "starting_structure": "a measured one from the Crystallography Open Database"}, "ground_state": {"method": "r²SCAN", "program": "our DFT code", "energy_above_hull_meV_per_atom": 14, "magnetic_order": "none"}, "notes_on_the_results": {"notes": ["Charges from +3 to −1 were calculated, in a supercell of 108 atoms whose images lie 12.0 Å apart. There, at one mean-value k-point, away from Γ, VASP relaxed 20 defect structures with PBEsol, and then, with r²SCAN, the best at each charge that the defect held. A relaxation stops, often at its first step in the second functional, once it is predicted to gain under 4 meV more in the first or 8 meV in the second, and that gain is counted. One that runs out of steps may have up to 50 meV left. The size correction (after Kumagai and Oba) uses a static permittivity of 9.1 to 12.0 by axis. Of two sites it is on the one that is lowest at a charge of −1, by 0.09 eV in PBEsol. Its other charges were started only there, and on another site its levels may differ.", "The band edges are HSE06's, by our DFT code, 5.4 eV apart. Aligned by the mean electrostatic potential, HSE06's valence-band top lies 0.88 eV below r²SCAN's, and its conduction-band bottom 0.36 eV above r²SCAN's, whose gap is 4.14 eV with the supercell's settings. Unless it is said below, a deep level stays put while those edges move, so its depth changes by that edge's shift.", "The defect's levels aren't settled, since r²SCAN puts Lu's 4f levels so high that they make much of the valence-band top, and would take a hole that belongs elsewhere.", "What follows is what came out all the same, and none of it is settled. As the Fermi level rises through the gap, the defect's charge goes from +1 to 0, then −1. (+1/0) isn't settled: it comes out 0.49 eV above the valence-band top and 4.89 eV below the conduction-band bottom, but would move towards the trapped hole's level by as much as that one is too deep. The crossing (+1/−1) doesn't depend on that, and lies 0.80 eV above the valence-band top. (0/−1) lies 1.11 eV above the valence-band top and 4.27 eV below the conduction-band bottom: its hole traps itself on a pair of O that were 2.60 Å apart. That comes from the closed shell's own orbital, counted from the band edge, which avoids the self-interaction that spreads such a carrier. This level moves with that edge, so HSE06's shift is no part of its depth.", "At a charge of −1, it has 4 O at 2.04 to 2.11 Å, where Ge had 4 O at 1.74 to 1.77 Å. At a charge of +1, it has 5 O at 1.99 to 2.39 Å, where Ge had 4 O at 1.74 to 1.77 Å (of which 1 O is now 2.84 Å away), and lies 1.2 Å off the site, and one O atom has moved 1.0 Å off its site, and two O have formed a bond of 1.48 Å. At a charge of 0 the defect has the trapped hole. It is shared by two O, which close from 2.60 to 2.28 Å and hold 45% and 27% of its orbital.", "Formation energy, not settled: 1.75 eV with the Fermi level in mid-gap (2.84 eV at the valence-band top and −0.94 eV at the conduction-band bottom), under the conditions of growth that favour the defect most, with chemical potentials, counted from the elements at 0 K, of −8.00 eV for Lu and −3.75 eV for Ge, in equilibrium with O₂ gas at 1000 K and 1 bar, solid Lu₂O₃ from the Materials Project and solid Lu₂Ge₂O₇ (structure by analogy). Under the conditions that favour it least, it costs 0.94 eV more. Where the energy is below zero, the defect would form until it had moved the Fermi level. These energies put the crystal 14 meV per atom above its competing phases of other formulas, which is within the functional's error, so it is taken as level with them, which narrows the chemical potentials' range or fixes them.", "At a charge of 0 the defect can capture an electron from the conduction-band bottom, which frees 4.27 eV. Its luminescence isn't settled, since its levels aren't, so these numbers are only for information. The atoms then move, by 7.6 amu^½ Å in mass-weighted distance, and give 1.28 eV to phonons, so the emission peaks at 2.99 eV. Of that relaxation, 0.32 eV is the correction for the cell's size, mostly for the ions' polarisation beyond it. The motion and its forces are only those within the cell. By the forces that set off that motion, the phonons' mean energy is 59 meV, and so the Huang–Rhys factor is 22. That makes the band 0.64 eV wide at half its height in the cold, and 0.71 eV at 300 K. The two states' parabolas cross 1.8 eV up, which is the classical barrier to capture without light. Any error in HSE06's gap passes into these energies."]}, "run_times": {"this_property": ["Our DFT code, r²SCAN single point (54 atoms, 18 k-points): 12 s on 16 vCPUs (AMD EPYC).", "Our DFT code, HSE06 single point with band energies (54 atoms, 12 k-points, bands at 2 k-points): 5.2 min on 32 vCPUs (AMD EPYC).", "Our DFT code, r²SCAN single point with band energies (54 atoms, 45 k-points, bands at 4 k-points): 24 s on 16 vCPUs (AMD EPYC).", "Our DFT code, r²SCAN DFPT Γ-point phonons, permittivity and Born charges with their ground state (54 atoms, 18 k-points, further k-points of its own for the field's response): 8.8 min on 16 vCPUs (AMD EPYC).", "pydefect, finite-size charge corrections, 30 runs: 2 to 5 s each on 4 vCPUs, summing to 89 s.", "Its runs, timed or not, include those on the perfect crystal, and any on an element, but not those behind its hull of competing phases."]}}